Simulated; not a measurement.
{"formula": "CdIn2SiAs4", "space_group": "I-42m", "property": "band gap", "method": {"name": "HSE06, without phonons or spin–orbit coupling, but for the values that name the coupling", "program": "dft"}, "notes": ["In our tests on 16 gaps under 4 eV, HSE06 with the coupling was 0.2 eV narrower than measured on average, and it can be 1 eV narrower in an ionic crystal."], "values": {"band_gap_eV": 0.98, "gap_type": "direct", "valence_top_at": "Γ", "conduction_bottom_at": "Γ", "least_direct_gap_eV": 0.98, "band_gap_with_spin_orbit_eV": 0.9}, "structure": {"cell": {"a": 5.989, "c": 11.532}, "sites": [["Cd", "2a", 0, 0, 0], ["In", "4d", 0, 0.5, 0.25], ["Si", "2b", 0, 0, 0.5], ["As", "8i", 0.2292, 0.2292, 0.3838]], "relaxed_in": "r²SCAN+rVV10", "starting_structure": "a calculated one from the Alexandria database"}, "ground_state": {"method": "r²SCAN+rVV10", "program": "dft", "energy_above_hull_meV_per_atom": 4, "band_gap_eV": 0.66, "magnetic_order": "none"}, "notes_on_the_results": {"notes": ["The gap with spin–orbit coupling is HSE06's, less the 0.08 eV that the coupling takes from the gap in r²SCAN on this structure."], "on_the_method": {"known_error": "In our tests on 27 semiconductors to which it gave under 1 eV, HSE06 missed the measured gap by 0.2 eV on average."}}, "run_times": {"this_property": ["HSE06 single point with band energies (8 atoms, 75 k-points, bands at 1 k-point): 35 s on 16 vCPUs (AMD EPYC).", "r²SCAN single point, 2 runs (8 atoms): 4 s (75 k-points) and 7 s (200 k-points) on 4 vCPUs (AMD EPYC).", "r²SCAN single point with band energies, 2 runs (8 atoms, 147 k-points): 6 s (bands at 3 k-points) and 34 s (bands at 70 k-points) on 4 vCPUs (AMD EPYC).", "r²SCAN+SOC single point with band energies (8 atoms, 75 k-points, with a search for the band edges): 72 s on 16 vCPUs (AMD EPYC).", "Together these used 32 vCPU-minutes.", "Of these, the runs added for a study of the band edges with spin–orbit coupling used 23 vCPU-minutes."]}}